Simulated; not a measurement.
{"formula": "MnPd2Cu", "space_group": "I4/mmm", "property": "optical response and colour of a metal", "method": {"name": "r²SCAN", "program": "dft", "known_error": "In our tests on 21 metals, its reflectance near 633 nm missed the measured one by 4 percentage points in the median, but by 19 to 28 in copper, TiN and AuAl₂, and in an earlier test by 38 in VN."}, "notes": ["The spectrum is that of independent particles, without local fields or spin–orbit coupling. The free electrons' damping isn't calculated, but taken as 0.1 eV. The transitions between bands are smeared by 0.1 eV, and their lifetimes, which would smooth peaks and dips, are left out.", "A reflectance is a flat surface's at normal incidence, and the colour is that of its mirror reflection in daylight. They and ε are means over polarisations. The film is free-standing and has that mean ε, and the sunlight is AM1.5G. The sphere is far smaller than the wavelength, and a value for a range is a mean over photon energy.", "r²SCAN puts the filled d bands of Cu too high, so any transitions from them begin too low, in a true metal by some tenths of an eV. These are the figures of the magnetic order that is given, and can change much with that order. The plasma energy and colour can be far off if the moments are false.", "The lowest plasmon is taken as the first energy at which ε₁ rises through zero with an ε₂ under 2, or under 5 if that zero is sharp.", "The remaining notes are on the crystal's structure and ground state.", "r²SCAN can give a metal moments that are too large, or that the real one lacks, and can choose the wrong order."], "structure": {"cell": {"a": 4.023, "c": 6.946}, "sites": [["Mn", "2a", 0, 0, 0], ["Pd", "4d", 0, 0.5, 0.25], ["Cu", "2b", 0, 0, 0.5]], "relaxed_in": "r²SCAN", "starting_structure": "a calculated one from the Alexandria database"}, "values": {"unscreened_plasma_energy_of_free_electrons_eV": 5.11, "least_unscreened_plasma_energy_over_polarisations_eV": 4.99, "polarisation_of_plasmon_and_onset": "none, as they are those of the mean ε", "lowest_plasmon_eV": null, "interband_onset_eV": null, "reflectance_percent": {"450 nm": 65, "550 nm": 62, "633 nm": 62, "650 nm": 61}, "permittivity_at_633_nm": {"ε1": -0.61, "ε2": 33}, "interband_ε2": {"0.5 eV": 51, "0.75 eV": 22, "1 eV": 13, "1.25 eV": 18, "1.5 eV": 22, "2 eV": 32, "3 eV": 12, "5 eV": 5.2}, "plasmonic_quality_−ε1/ε2_at_633_nm": 0.02, "colour_CIELAB": {"L*": 83, "a*": 1, "b*": -2, "C*": 2}, "sunlight_absorbed_by_an_opaque_piece_percent": 39, "daylight_through_a_10_nm_film_percent": 15, "width_of_hyperbolic_range_eV": 0.0, "absorption_of_a_small_sphere_in_water_um2_per_um3": {"400 to 700 nm": 12, "700 to 1350 nm": 5.5}, "mean_interband_ε2_from_800_to_2500_nm": 21}, "ground_state": {"method": "r²SCAN", "program": "dft", "energy_above_hull_meV_per_atom": 11, "magnetic_order": "antiferromagnetic"}, "notes_on_the_results": {"notes": ["The free electrons' plasma energy is 5.11 eV (5.0 across c and 5.3 along c). The mean ε₁ first rises through zero at 1.12 eV, but with an ε₂ of 16 that is too damped to count as a plasmon. The mean ε has no plasmon up to 24 eV.", "Up to 8 eV, the mean ε₂ of the transitions between bands has a local peak of 34 at 1.9 eV. It is already over 1 at 0.3 eV, the lowest energy that is looked at, so no onset is given.", "At 633 nm, by axis, ε is −1.1 + 34i across c and 0.45 + 31i along c. Depending on the polarisation, it reflects 63% across c and 60% along c, a contrast of 2 points by the unrounded values.", "Between 0.5 and 5 eV, a small sphere of it in water absorbs with its most prominent peak at 1.07 eV, where its cross-section for each volume is 7.5 μm² per μm³ and ε is −1.9 + 14i for the polarisation that absorbs most. By 5 eV that cross-section has risen further, to 94. The sphere's plasmon needs ε₁ near −3.5 and a small ε₂.", "From 1.10 eV to 1.30 eV, ε₁ is negative for one polarisation and positive for another. But to count as hyperbolic it has to be larger in size than ε₂ in both, and no such range is 0.05 eV wide. Within that stretch it comes nearest at 1.12 eV, where ε is 1.8 + 15i across c and −2.7 + 19i along c.", "The remaining notes are on the crystal's structure and ground state.", "The crystal lies 11 meV per atom above another structure of this formula, one from OQMD in space group P4/mmm."]}, "run_times": {"this_property": ["r²SCAN single point with independent-particle optics (8 atoms, 720 k-points, 180-point k-mesh for the optics, 137 bands, k·p interpolation between the k-points, spin-polarised): 2.9 min on 4 vCPUs (Intel Xeon)."]}}